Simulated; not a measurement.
{"fragment": "N(CH3)2", "formula": "C2H6N", "covered_by": "Si*, 12 in the cell, or 8.8 a nm²", "face": "C54-TiSi₂(111)", "about": "Part of a network of reactions for the thermal atomic layer deposition of TiSi2 on itself. The slab was cut from the crystal at rev-vdW-DF2's lattice (a = 4.805, b = 8.267, c = 8.541 Å), and is 6.9 Å thick, with its lowest 42% of atoms held and Si outermost. In rev-vdW-DF2 it had the lowest surface energy of 26 endings of 9 low-index faces that aren't polar, each in its smallest cell, at chemical potentials midway between those of the film's equilibria with its two neighbouring solids. In rev-vdW-DF2's tests of this slab with Cl, CO and an adatom, a finer k-mesh than the energies' moved an energy of adsorption by up to 0.01 eV (1.1%), a wider cell (where the site was the same) by 0.006 eV (0.5%), and more held layers by 0.04 eV (3.5%), where the percentages are of those energies' mean size. The film is taken to be this form of the crystal, though it may grow in another, or be amorphous.", "method": "Plane-wave PAW DFT in our DFT code. rev-vdW-DF2 made the structures and vibrations, from starts that learned potentials proposed, and r²SCAN+rVV10, optB88-vdW and RPBE are single points on those structures. optB88-vdW is close kin to rev-vdW-DF2, so their agreement shows little. RPBE has no dispersion, so it binds large fragments too weakly, to the slab and to each other. A star marks what is adsorbed. Energies are electronic, with no zero-point energy unless they say so. PET-MAD ran with D3 dispersion. The slab is Ti24Si48, with its lowest 30 atoms held, in a cell of 1.36 nm² by 25 Å, with a dipole correction. Its k-mesh is 2×2 shifted for structures and 3×3 for energies, which are extrapolated from a Gaussian smearing of 0.2 eV. Each energy had a search for lower electronic states. rev-vdW-DF2's also tested for a magnet, and the other methods have spin only where it found one. In a bond or a structure the slab's atoms are marked (s) and the layer's (l), and z is from the slab's highest atom under the layer alone. Atoms count as bonded within 1.22 times the sum of their covalent radii plus 0.1 Å, and hollows of different stacking aren't told apart. Wavenumbers are with the slab held still, so by the reduced mass the stretch of a bond to one of its atoms is too low, by up to about half where that atom is much the lighter. The layer is held still too, so the stretch of a heavy atom's bond to one of its light atoms can be several times too low. The layer serves as the surface. Its atoms stay near their places in the lowest arrangement found in which all touch the slab, and none of the slab's moves by over about 1.8 Å. Each energy is taken against that layer alone. Whatever the equation names is added to the whole layer. Whether such a layer would form, or last at a process's temperature, isn't tested here.", "the_layer_alone_in_rev-vdW-DF2": {"copies_by_their_bonds": {"Si to 4 Si and 2 Ti": 6, "Si to 2 Si and 1 Ti": 6}, "contacts_of_bonding_length_between_copies": {"Si–Si": 12}, "it_rebuilds_the_face": "It moves atoms of the slab by up to about 1.2 Å."}, "known_errors": ["Against 9 binding energies of H, O and small molecules on Ru, Rh and Ir, derived from measurements, the mean absolute error was 0.33 eV (29% of the mean size) in rev-vdW-DF2, 0.49 (43%) in r²SCAN+rVV10, 0.33 (29%) in optB88-vdW and 0.29 (25%) in RPBE. In rev-vdW-DF2, all of them were too strong. RPBE's error is mostly that of NH₃ and two alkanes, which it binds too weakly or not at all. In rev-vdW-DF2, 7 differences between them of over 0.2 eV (0.61 on average) were 25% off, and 100% had the right sign. So rev-vdW-DF2 missed our pass mark (0.2 eV and 25%, with differences under 50% off and 85% right in sign). Trends between faces are barely tested. No measured case had a halogen, a precursor or a large ligand, or was on Mo or a compound.", "That check is of clean faces. Among spectators only two values were checked, water's binding among O on Ru and CO's barrier to burning among O on Rh (with 0.44 of a layer, against the measured 0.5), and the mean absolute error was 0.18 eV (20% of the mean size) in rev-vdW-DF2, 0.33 (37%) in r²SCAN+rVV10, 0.18 (21%) in optB88-vdW and 0.27 (30%) in RPBE. These are too few for a pass.", "A lower arrangement may exist. A fragment that is no step's reactant has seldom had such a start.", "Of 161 random states and tops on covered faces, a search twice as long from another seed found one lower by over 0.1 eV for 29 (18%), by 1.12 eV at most, and only a higher one for 25. It found one for 1 of the 2 that had none.", "In 14 random cases with no spin in the narrower cells, VASP's r²SCAN+rVV10 gave the saddles' heights over their two ends within 0.008 eV of this program's on average (1.0% of their mean size), and 0.04 eV at worst."], "search": "The learned potential PET-MAD relaxed 112 starts, and then 64 changes to the lowest. Another learned potential relaxed the lowest again, with more starts. DFT relaxed 5 of the proposed structures.", "reaction": "2 CH4(g) + NH3(g) → N(CH3)2* + 2.5 H2(g)", "its_energy_eV": {"covered": {"rev-vdW-DF2": 1.09, "r²SCAN+rVV10": 1.23, "optB88-vdW": 1.02, "RPBE": 2.07, "range": "1.05 eV, 78% of their mean size (0.21 eV without RPBE)", "signs": "agree"}, "clean": {"rev-vdW-DF2": 0.96, "r²SCAN+rVV10": 1.14, "optB88-vdW": 0.92, "RPBE": 2.11}}, "rise_from_the_clean_face_eV": {"rev-vdW-DF2": 0.13, "r²SCAN+rVV10": 0.08, "optB88-vdW": 0.11, "RPBE": -0.04, "range": "0.17 eV, of values near zero (0.05 eV without RPBE)", "signs": "differ, but only by RPBE's"}, "in_rev-vdW-DF2": {"bonded": "N to 1 Si", "bonded_on_the_clean_face": "N to 1 Si and 1 Ti", "bonds_to_the_slab_Å": {"N5–Si(l)": [1.72]}, "own_bonds_Å": {"C1–H2": 1.11, "C1–H3": 1.1, "C1–H4": 1.1, "C1–N5": 1.46, "N5–C6": 1.46, "C6–H7": 1.11, "C6–H8": 1.1, "C6–H9": 1.1}, "bader_charge_e": -0.71, "bader_charges_e": {"C1": 0.34, "H2": 0.0, "H3": 0.01, "H4": 0.01, "N5": -1.45, "C6": 0.34, "H7": 0.0, "H8": 0.01, "H9": 0.01}, "work_function_eV": {"the_layer_alone": 5.03, "with_it": 4.59}, "structure_Å": "C1 0.00 0.00 3.42; H2 -1.05 -0.33 3.57; H3 -0.01 0.96 2.89; H4 0.46 0.15 4.42; N5 0.77 -0.98 2.67; C6 0.89 -2.28 3.33; H7 -0.09 -2.75 3.50; H8 1.39 -2.15 4.31; H9 1.50 -2.96 2.72; Si(l) 1.02 -0.84 0.97"}, "run_times": ["a search for a fragment's layers with the learned potential PET-MAD (102 atoms): 2,171 s on 16 vCPUs (AMD EPYC).", "anneals by molecular dynamics, and relaxations with a learned potential, and not DFT (84 atoms): 143 s on one shared H100.", "relaxations with a learned potential, and not DFT, 2 runs (84 to 93 atoms): 1 to 21 s each on one shared H100.", "rev-vdW-DF2 relaxation of a slab in our DFT code, 8 runs (84 to 93 atoms): 62 to 437 s each on 16 vCPUs (AMD EPYC, Intel Xeon).", "rev-vdW-DF2 single point on a slab in our DFT code, with a search for lower electronic states, 4 runs (84 to 93 atoms): 19 to 513 s each on 16 vCPUs (AMD EPYC, Intel Xeon).", "a search for a fragment's poses with the learned potential PET-MAD (93 atoms): 718 s on 16 vCPUs (AMD EPYC).", "r²SCAN+rVV10 single point on a slab in our DFT code, with a search for lower electronic states, 2 runs (84 to 93 atoms): 125 to 154 s each on 16 vCPUs (AMD EPYC).", "optB88-vdW single point on a slab in our DFT code, with a search for lower electronic states, 2 runs (84 to 93 atoms): 71 to 101 s each on 16 vCPUs (AMD EPYC, Intel Xeon).", "RPBE single point on a slab in our DFT code, with a search for lower electronic states, 2 runs (84 to 93 atoms): 36 to 77 s each on 16 vCPUs (AMD EPYC, Intel Xeon).", "rev-vdW-DF2 force constants of an adsorbate by finite differences in our DFT code, 2 runs (93 atoms): 1,143 to 1,419 s each on 16 vCPUs (Intel Xeon)."]}